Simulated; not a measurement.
{"formula": "Rb3Mn2PaO8", "space_group": "C2", "property": "effective masses", "method": {"name": "r²SCAN+U without spin–orbit coupling or phonons, as the bare bands' conductivity masses, averaged over each edge's carriers at 300 K", "program": "The DFT code and BoltzTraP2 26.3.1", "known_error": "We have no test on magnets or on bands as narrow as its electrons', whose masses depend strongly on the functional and the U, and whose real carriers often hop as small polarons."}, "notes": ["A carrier's mass is the harmonic mean over directions.", "The distance to the next band is the least at one k-point, among the states within 0.1 eV of the edge.", "A density-of-states mass is that of one band with both spins which would hold as many carriers.", "The moments are held in their order, which a real crystal may have lost at 300 K. Another order, even of nearly the same energy, can halve or double a heavy mass.", "These masses can depend strongly on the U, and with the same U two codes differed by a quarter in one of our tests. Real carriers in such a crystal may hop as small polarons, which are left out.", "In reality an actinide's 5f bands are much changed by spin–orbit coupling and by correlation, which are left out, so the figures for any edge that is made of them are only a rough guide.", "Coordinates of k are in the reciprocal axes of the conventional cell.", "The remaining notes are on the crystal's structure and ground state.", "Few compounds of Pa have been made, so a missing competing phase is likelier than usual.", "In our tests on oxides, the gap in r²SCAN with a U missed measured ones by 0.5 eV on average, and was about as often too wide as too narrow.", "r²SCAN+U can choose the wrong magnetic order, or give one to a crystal that really has none.", "With a U, an order of the d orbitals can distort a crystal far more than it really does."], "caution": "Some of these results are doubtful; see the notes after them.", "values": {"electron_mass_mₑ": 12, "electron_masses_by_direction_mₑ": {"at 2° from [10−1]": 8.7, "along b": 13, "at 17° from [101]": 16}, "electron_density_of_states_mass_mₑ": 7.9, "effective_density_of_conduction_states_at_300_K_per_cm3": 5.6e+20, "conduction_bottom_at": "near k = (0.14, 0, −0.19)", "distance_to_the_next_conduction_band_of_its_spin_eV": 0.01, "distance_to_the_conduction_bottom_of_the_other_spin_eV": 1.39, "hole_mass_mₑ": 2.8, "hole_masses_by_direction_mₑ": {"along b": 1.5, "at 2° from a": 2.6, "at 2° from the normal to the ab plane": 25}, "hole_density_of_states_mass_mₑ": 3.2, "effective_density_of_valence_states_at_300_K_per_cm3": 1.4e+20, "valence_top_at": "near k = (0, 0.52, 0)", "distance_to_the_next_valence_band_of_its_spin_eV": 0.23, "distance_to_the_valence_top_of_the_other_spin_eV": 1.65}, "structure": {"cell": {"a": 10.337, "b": 6.048, "c": 7.894, "beta": 91.54}, "sites": [["Rb", "2a", 0, 0, 0], ["Rb", "4c", 0.165, 0.466, 0.292], ["Mn", "4c", 0.1686, 0.4579, 0.746], ["Pa", "2b", 0, 0.9625, 0.5], ["O", "4c", 0.0825, 0.2071, 0.6616], ["O", "4c", 0.0909, 0.7066, 0.6605], ["O", "4c", 0.1606, 0.3949, 0.9493], ["O", "4c", 0.1733, 0.9722, 0.3439]], "relaxed_in": "r²SCAN+U (U = 1.7 eV on Mn)", "starting_structure": "a calculated one from the Alexandria database"}, "ground_state": {"method": "r²SCAN+U", "program": "dft", "energy_above_hull_meV_per_atom": 157, "magnetic_order": "ferromagnetic", "kind_of_order_is_decided_in_this_method": false}, "notes_on_the_results": {"notes": ["HSE06 puts the conduction bottom at Γ, so the electrons' masses may differ from these.", "The gap of these bands, 0.89 eV, is well under HSE06's, 2.26, but HSE06 can overstate the gaps of such compounds, so either may be the nearer.", "The remaining notes are on the crystal's structure and ground state.", "The crystal's relaxation began in space group P-3m1 with 14 atoms in the primitive cell, and didn't keep that symmetry.", "The magnetic order is undecided, since the lowest states are too close to rank with confidence."]}, "run_times": {"this_property": ["r²SCAN+U single point with band energies, 5 runs (14 atoms, 196 k-points, spin-polarised): from 59 s (bands at 69 k-points) to 3.4 min (bands at 320 k-points) on 16 vCPUs (Intel Xeon), summing to 12 min.", "BoltzTraP2, band interpolation and Boltzmann transport (14 atoms, 6 bands, 403 irreducible k-points): 7 s on 4 vCPUs (Intel Xeon).", "Together these used 3.3 vCPU-hours."]}}